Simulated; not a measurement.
{"formula": "Y8P3Te3S", "space_group": "R-3m", "property": "plasma frequency and Fermi velocity", "method": {"name": "r²SCAN+rVV10", "program": "The DFT code and BoltzTraP2 26.3.1", "known_error": "In our tests on 28 metals, its plasma frequencies missed the measured ones by 13% in the median and were mostly too high, most of all in the magnets Fe and FeSn, at 1.7 and 2.6 times the measured."}, "notes": ["BoltzTraP2 interpolated the bands from 417 irreducible k-points. The sums over the Fermi surface are at 300 K, without spin–orbit coupling. The plasma frequency is Drude's, unscreened. All electrons are taken to have one mean free path λ, which isn't calculated. Correlations that make electrons heavier are left out."], "values": {"plasma_frequency_eV": 2.35, "rms_fermi_velocity_1e5_m_per_s": 3.72, "resistivity_times_mean_free_path_1e-16_ohm_m2": 36.9, "lowest_plasma_frequency_eV": 1.54, "highest_plasma_frequency_eV": 2.67, "resistivity_times_mean_free_path_along_best_axis_1e-16_ohm_m2": 29.3, "resistivity_times_mean_free_path_along_worst_axis_1e-16_ohm_m2": 76.2}, "structure": {"cell": {"a": 8.119, "c": 20.764}, "sites": [["Y", "6c", 0, 0, 0.2362], ["Y", "18h", 0.1633, 0.8367, 0.0946], ["P", "9d", 0.5, 0, 0.5], ["Te", "9e", 0.5, 0, 0], ["S", "3b", 0, 0, 0.5]], "relaxed_in": "r²SCAN+rVV10", "starting_structure": "a calculated one from the Alexandria database"}, "ground_state": {"method": "r²SCAN+rVV10", "program": "dft", "energy_above_hull_meV_per_atom": 64, "magnetic_order": "none"}, "notes_on_the_results": {"notes": ["The plasma frequency is 2.67 eV in the ab plane and 1.54 along c, with a root mean square of 2.35. On their own k-mesh, these sums have 0.40 states per eV and atom at the Fermi level.", "The resistivity times λ is 29.3 × 10⁻¹⁶ Ω m² in the ab plane and 76.2 along c, with a harmonic mean of 36.9."]}, "run_times": {"this_property": ["r²SCAN+rVV10 single point with band energies, 7 runs (15 atoms, 5×5×5 k-mesh): from 13 s (bands at 32 k-points) to 53 s (bands at 320 k-points) on 16 vCPUs (Intel Xeon), summing to 3.9 min.", "BoltzTraP2, band interpolation and Boltzmann transport, 4 runs (15 atoms, 5 bands): from 2 s (32 irreducible k-points) to 3 s (417 irreducible k-points) on 4 vCPUs (AMD EPYC), summing to 11 s.", "Together these used 62 vCPU-minutes."]}}